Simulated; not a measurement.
{"material": "amorphous Hf₀.₇Sn₀.₃O₁.₇₁N₀.₁₉ on 4H-SiC", "family": "amorphous insulators on GaN and silicon carbide", "design": {"channel": "4H-SiC", "host": "Hf", "guest": "Sn", "share": 0.3, "nitrogen": 0.1}, "what": "one cell of amorphous Hf₀.₇Sn₀.₃O₁.₇₁N₀.₁₉", "formula": "Hf25Sn11N6O63", "method": "Quenched from the melt with the learned potential PET-MAD, which also gave the vibrations, and relaxed with its cell in r²SCAN (our DFT code). The gap with vibrations is from one snapshot, so its difference from the gap at rest is noisy. A gap is at Γ. It passes over one filled level for every 20 anions, and up to as many empty ones that are spread over fewer than ten atoms. The optical permittivity is from r²SCAN in VASP.", "check_against_measurements": {"summary": "Barriers for holes were compared with 18 photoemission values from three groups, mostly of simple oxides on GaN. A change of insulator within one group's values was 0.63 eV off, against 1.03 eV for predicting no change, but among the metal oxides alone it was hardly better than predicting no change. Barriers for electrons failed the same check (1.6 eV off, no better than no change), and oxynitrides, the interface's own dipole and the other properties are unchecked.", "properties": {"barrier for holes": {"bar": "missed, with an error in a change of 0.63 eV, where 0.5 was allowed and predicting no change gives 1.03", "least_change_taken_as_resolved": "0.65 eV"}}, "failed": {"barrier for electrons": "an error in a change of 1.63 eV, against a bar of 0.50 and 1.60 for predicting no change"}}, "known_limit": "Against 12 measured cases on GaN and SiC, ten of this method's conduction edges were within about 0.8 eV, as often high as low. MgO's was about 3 eV too low, and that of an oxide of Al and Ti 1.5 eV too high. So a change in the barrier for electrons between insulators was no better than predicting none.", "caveats": ["By our own rule, a cell is partly crystallised if its cations' strongest Bragg peak is over half a perfect crystal's. Glassy ones have 0.15 to 0.4 of it, and some lie between.", "The hybrid's gaps of these glasses can miss those of real films by about 2 eV either way. Silica's is 9.9 eV against a measured 8.9 (Afanas'ev and Stesmans, 2000), and MgO's barriers on GaN are 2.3 eV for holes and 0.1 for electrons, against a measured 1.2 and 2.8 (Supardan and colleagues, 2019)."], "quench_ps": 14.1, "partly_crystallised": false, "density_g_cm3": 8.218, "optical_permittivity_zz": 4.274, "gap_ev": {"r2scan": 2.754, "hse06": 3.677, "dielectric_dependent_pbe0": 4.28, "dielectric_dependent_pbe0_with_vibrations": 4.067}, "cations": {"Hf": {"anions_around": 6.64, "median_bond_angstrom": 2.122}, "Sn": {"anions_around": 5.0, "median_bond_angstrom": 2.053}}, "largest_force_left_ev_angstrom": 0.036, "structure_from_learned_potential": {"lattice_angstrom": [[11.191, 0.0, 0.0], [0.0, 11.191, 0.0], [0.0, 0.0, 11.191]], "sites_fractional": [["O", 0.197, 0.8825, 0.9445], ["Hf", 0.1703, 0.5115, 0.4766], ["Hf", 0.2526, 0.9362, 0.1182], ["O", 0.2221, 0.8718, 0.3197], ["Hf", 0.0739, 0.979, 0.3404], ["O", 0.3076, 0.9864, 0.7322], ["N", 0.7842, 0.9409, 0.8963], ["Hf", 0.7469, 0.402, 0.4211], ["O", 0.5404, 0.1984, 0.8948], ["O", 0.6688, 0.9966, 0.3206], ["Hf", 0.9965, 0.4484, 0.1761], ["O", 0.1712, 0.0759, 0.2083], ["O", 0.3856, 0.2866, 0.0169], ["Hf", 0.4672, 0.1317, 0.0592], ["O", 0.2256, 0.349, 0.4122], ["O", 0.6019, 0.2353, 0.1568], ["O", 0.8174, 0.1306, 0.0572], ["O", 0.2325, 0.6702, 0.4125], ["O", 0.9649, 0.8105, 0.9775], ["Hf", 0.1171, 0.7114, 0.9581], ["O", 0.1894, 0.2325, 0.8675], ["O", 0.1096, 0.39, 0.6084], ["Hf", 0.5242, 0.2642, 0.3117], ["O", 0.3674, 0.2279, 0.2432], ["O", 0.9172, 0.0352, 0.2361], ["O", 0.0706, 0.5346, 0.3235], ["O", 0.4119, 0.4947, 0.0287], ["Sn", 0.7689, 0.342, 0.722], ["O", 0.3373, 0.4962, 0.5849], ["O", 0.8111, 0.0625, 0.669], ["O", 0.1133, 0.9144, 0.5174], ["Hf", 0.3813, 0.8287, 0.7947], ["Sn", 0.4725, 0.3687, 0.5961], ["Sn", 0.3135, 0.5727, 0.7502], ["O", 0.8283, 0.5403, 0.4763], ["O", 0.1566, 0.3686, 0.1201], ["O", 0.0739, 0.8777, 0.1594], ["O", 0.7747, 0.8571, 0.1362], ["Sn", 0.4127, 0.6691, 0.0347], ["O", 0.0385, 0.5987, 0.5738], ["Hf", 0.5132, 0.3749, 0.9143], ["O", 0.0982, 0.1205, 0.6737], ["O", 0.5948, 0.0184, 0.0032], ["O", 0.4245, 0.9877, 0.1863], ["N", 0.2901, 0.6816, 0.8933], ["O", 0.9044, 0.3522, 0.0509], ["Sn", 0.4914, 0.9702, 0.3489], ["Hf", 0.9189, 0.968, 0.0559], ["O", 0.6001, 0.1559, 0.6549], ["Sn", 0.8119, 0.8931, 0.3105], ["Hf", 0.6524, 0.5921, 0.7746], ["Hf", 0.1704, 0.0511, 0.8503], ["O", 0.7343, 0.709, 0.8926], ["O", 0.3578, 0.9918, 0.4746], ["Hf", 0.7201, 0.1026, 0.5107], ["Sn", 0.8985, 0.6983, 0.494], ["O", 0.7379, 0.7644, 0.4139], ["Hf", 0.2428, 0.3684, 0.9539], ["O", 0.8145, 0.4144, 0.2522], ["O", 0.371, 0.4083, 0.8087], ["Hf", 0.9757, 0.9904, 0.6204], ["Sn", 0.7415, 0.5861, 0.067], ["O", 0.4699, 0.8246, 0.9584], ["N", 0.0288, 0.0829, 0.9644], ["O", 0.9487, 0.335, 0.7854], ["Sn", 0.5892, 0.78, 0.5203], ["Hf", 0.0106, 0.4999, 0.7298], ["O", 0.6082, 0.957, 0.5378], ["N", 0.5597, 0.3993, 0.4344], ["Hf", 0.4569, 0.041, 0.6254], ["O", 0.8918, 0.8143, 0.6301], ["O", 0.3113, 0.0597, 0.995], ["Hf", 0.831, 0.2262, 0.2028], ["Hf", 0.126, 0.7147, 0.2598], ["O", 0.2534, 0.7277, 0.6658], ["Hf", 0.8867, 0.8097, 0.8159], ["Hf", 0.2755, 0.8255, 0.5059], ["Hf", 0.1867, 0.2441, 0.2649], ["O", 0.2756, 0.7416, 0.1337], ["O", 0.1271, 0.1419, 0.4195], ["O", 0.8235, 0.5159, 0.7339], ["O", 0.7639, 0.2268, 0.8537], ["Hf", 0.653, 0.852, 0.0028], ["O", 0.0684, 0.611, 0.1049], ["O", 0.7929, 0.2876, 0.5569], ["Sn", 0.1842, 0.2325, 0.5647], ["O", 0.6794, 0.6801, 0.6258], ["N", 0.5936, 0.4102, 0.7273], ["O", 0.9993, 0.2785, 0.2573], ["O", 0.0044, 0.659, 0.8233], ["Hf", 0.6644, 0.0713, 0.8277], ["O", 0.5338, 0.957, 0.7733], ["O", 0.6535, 0.4859, 0.9407], ["O", 0.5269, 0.1353, 0.4302], ["O", 0.7363, 0.2209, 0.3572], ["O", 0.0281, 0.9267, 0.7774], ["O", 0.588, 0.6877, 0.0953], ["O", 0.8812, 0.0074, 0.4563], ["Sn", 0.9287, 0.2243, 0.9285], ["O", 0.3614, 0.2226, 0.6071], ["O", 0.1552, 0.4899, 0.8394], ["O", 0.4373, 0.8312, 0.6145], ["O", 0.4703, 0.7944, 0.3868], ["O", 0.484, 0.6506, 0.77], ["N", 0.9718, 0.7892, 0.3471]]}, "structure_after_r2scan": {"lattice_angstrom": [[10.861, 0.024, -0.085], [0.024, 11.371, -0.01], [-0.085, -0.01, 11.225]], "sites_fractional": [["O", 0.2072, 0.8808, 0.9271], ["Hf", 0.1731, 0.5116, 0.4707], ["Hf", 0.2564, 0.927, 0.114], ["O", 0.2265, 0.869, 0.3131], ["Hf", 0.0781, 0.9793, 0.3374], ["O", 0.2993, 0.9931, 0.7288], ["N", 0.7727, 0.9311, 0.8987], ["Hf", 0.7579, 0.406, 0.4211], ["O", 0.5384, 0.2005, 0.8995], ["O", 0.6671, 0.9952, 0.3213], ["Hf", 0.9939, 0.4475, 0.174], ["O", 0.172, 0.0722, 0.2018], ["O", 0.3737, 0.2823, 0.0094], ["Hf", 0.4685, 0.1374, 0.0637], ["O", 0.2279, 0.3457, 0.4115], ["O", 0.6235, 0.2337, 0.1509], ["O", 0.8754, 0.1293, 0.052], ["O", 0.2334, 0.6694, 0.4095], ["O", 0.9623, 0.8008, 0.9617], ["Hf", 0.102, 0.6865, 0.9406], ["O", 0.1411, 0.2314, 0.9201], ["O", 0.1172, 0.3937, 0.6109], ["Hf", 0.5436, 0.2571, 0.3111], ["O", 0.3821, 0.2179, 0.2343], ["O", 0.9142, 0.0229, 0.2358], ["O", 0.0665, 0.5374, 0.3218], ["O", 0.3972, 0.4897, 0.0297], ["Sn", 0.7568, 0.3267, 0.7209], ["O", 0.345, 0.4979, 0.5762], ["O", 0.8164, 0.0685, 0.6714], ["O", 0.1215, 0.9192, 0.5142], ["Hf", 0.3659, 0.8337, 0.7969], ["Sn", 0.4762, 0.3646, 0.5853], ["Sn", 0.3215, 0.5756, 0.7377], ["O", 0.8165, 0.5543, 0.4781], ["O", 0.1687, 0.3777, 0.1407], ["O", 0.0743, 0.873, 0.1486], ["O", 0.7762, 0.8505, 0.1373], ["Sn", 0.408, 0.6624, 0.0308], ["O", 0.0414, 0.5934, 0.572], ["Hf", 0.5015, 0.3732, 0.9077], ["O", 0.1035, 0.129, 0.6771], ["O", 0.5988, 0.0219, 0.0119], ["O", 0.4277, 0.9802, 0.1856], ["N", 0.2861, 0.6734, 0.8846], ["O", 0.917, 0.3522, 0.0405], ["Sn", 0.489, 0.9681, 0.3524], ["Hf", 0.9188, 0.9497, 0.0535], ["O", 0.6043, 0.1692, 0.6561], ["Sn", 0.8114, 0.8903, 0.3135], ["Hf", 0.6571, 0.5872, 0.7816], ["Hf", 0.1869, 0.0559, 0.8567], ["O", 0.7311, 0.7, 0.9093], ["O", 0.3567, 0.9946, 0.4748], ["Hf", 0.7254, 0.109, 0.5105], ["Sn", 0.9111, 0.7032, 0.4962], ["O", 0.7424, 0.7757, 0.4365], ["Hf", 0.2306, 0.3818, 0.9713], ["O", 0.818, 0.4106, 0.2511], ["O", 0.3438, 0.4107, 0.812], ["Hf", 0.9816, 0.9977, 0.6165], ["Sn", 0.7371, 0.589, 0.0709], ["O", 0.4634, 0.8202, 0.9546], ["N", 0.0007, 0.0346, 0.8972], ["O", 0.9463, 0.3261, 0.7681], ["Sn", 0.6001, 0.7943, 0.5479], ["Hf", 0.0037, 0.4925, 0.7278], ["O", 0.614, 0.9676, 0.5482], ["N", 0.5671, 0.3947, 0.4293], ["Hf", 0.4563, 0.0495, 0.6264], ["O", 0.9223, 0.8251, 0.6297], ["O", 0.3122, 0.0591, 0.996], ["Hf", 0.8311, 0.2256, 0.1942], ["Hf", 0.1259, 0.7114, 0.2546], ["O", 0.2535, 0.7301, 0.6604], ["Hf", 0.8619, 0.8027, 0.8037], ["Hf", 0.2828, 0.8235, 0.5004], ["Hf", 0.1923, 0.2386, 0.2636], ["O", 0.2782, 0.739, 0.1313], ["O", 0.1291, 0.1408, 0.416], ["O", 0.8139, 0.5026, 0.7263], ["O", 0.7655, 0.2263, 0.8635], ["Hf", 0.6432, 0.8527, 0.0075], ["O", 0.0639, 0.6085, 0.101], ["O", 0.7986, 0.2902, 0.5546], ["Sn", 0.1809, 0.2357, 0.56], ["O", 0.7076, 0.7299, 0.6793], ["N", 0.5836, 0.4099, 0.7284], ["O", 0.002, 0.2754, 0.2541], ["O", 0.9861, 0.6593, 0.8003], ["Hf", 0.6656, 0.0726, 0.8354], ["O", 0.5252, 0.973, 0.7794], ["O", 0.6402, 0.4903, 0.9426], ["O", 0.5297, 0.1361, 0.4338], ["O", 0.7416, 0.2206, 0.3546], ["O", 0.0065, 0.9538, 0.7965], ["O", 0.5795, 0.6869, 0.1022], ["O", 0.8859, 0.0144, 0.4582], ["Sn", 0.9482, 0.2234, 0.9141], ["O", 0.3608, 0.2239, 0.6093], ["O", 0.1157, 0.4955, 0.8763], ["O", 0.4387, 0.8421, 0.6239], ["O", 0.4762, 0.7971, 0.4067], ["O", 0.4884, 0.649, 0.7543], ["N", 0.974, 0.7895, 0.3458]]}, "run_times": ["r²SCAN and HSE06 on the channel's crystal in our DFT code (8 atoms): 8 s on 16 vCPUs (Intel Xeon).", "melt, quench and vibrations of the glass with PET-MAD, 6 runs (105 atoms): 1,561 to 1,660 s each on 4 vCPUs (AMD EPYC).", "r²SCAN relaxation of the glass in our DFT code, 6 runs (105 atoms): 185 to 897 s each on 16 vCPUs (AMD EPYC).", "levels of the glass in our DFT code, once with HSE06 and twice with dielectric-dependent PBE0, 6 runs (105 atoms): 459 to 906 s each on 16 vCPUs (AMD EPYC, Intel Xeon).", "melt and quench of the insulator on the channel with PET-MAD, 10 runs (275 atoms): 801 to 3,476 s each on 16 vCPUs (AMD EPYC, Intel Xeon).", "r²SCAN relaxation of the stack in our DFT code, 10 runs (371 atoms): 327 to 1,186 s each on 16 vCPUs (AMD EPYC, Intel Xeon)."]}